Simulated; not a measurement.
{"formula": "K2Au", "space_group": "I4/mcm", "property": "Bader charges", "method": {"name": "r²SCAN, with Bader's analysis of the density", "program": "our DFT code", "known_error": "In our tests on over 100 crystals, our DFT code's and VASP's mean charges of an element differed by 0.01 e in the median, and by about 0.3 e at most, in perchlorates, where our DFT code's match a calculation with all the electrons."}, "notes": ["A Bader charge is not an oxidation state: in a salt it's usually smaller, and in an alloy it also counts how the atoms share the space.", "Our own script averages the atoms' charges, and gives any maximum of the density on a bond between two like atoms of a non-metal or metalloid to those atoms.", "Electrons between the atoms, as in an electride, count as an atom's unless the density has a maximum there.", "The values leave out spin–orbit coupling."], "structure": {"cell": {"a": 8.062, "c": 7.469}, "sites": [["K", "8h", 0.2006, 0.7006, 0], ["Au", "4a", 0, 0, 0.25]], "relaxed_in": "r²SCAN", "starting_structure": "a calculated one from the Alexandria database"}, "values": {"mean_charges_e": {"K": 0.64, "Au": -1.19}, "mean_basin_volumes_Å3": {"K": 30.5, "Au": 55.5}, "electrons_outside_the_atoms_per_formula_unit": 0.08}, "ground_state": {"method": "r²SCAN", "program": "our DFT code", "energy_above_hull_meV_per_atom": 37, "magnetic_order": "none"}, "notes_on_the_results": {"notes": ["The density has maxima away from the nuclei, whose 0.08 electrons per formula unit belong to no atom.", "The basins leave out 4% of the cell, where the density is under 0.001 electrons per bohr³ or belongs to no atom.", "The remaining notes are on the crystal's structure and ground state.", "Another structure of this formula, one from Alexandria in space group C2/m, lies 23 meV per atom below the crystal."]}, "run_times": {"this_property": ["Our DFT code, r²SCAN single point with Bader charges (6 atoms, 360 k-points): 7 s on 4 vCPUs (AMD EPYC)."]}}